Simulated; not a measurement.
{"formula": "NaAsS2", "space_group": "P2_1/c", "property": "the gap's shift by zero-point motion and by warming, and its slope", "method": {"name": "the gap with temperature, starting from the crystal as relaxed in r²SCAN", "program": "VASP 6.6.1; our DFT code; the learned potential PET-OMAD; the learned potential PET-MAD", "settings": {"functional": "r2SCAN"}, "run_in": "r²SCAN", "in_general": "Second-order perturbation theory (Allen, Heine and Cardona, non-adiabatic) shifts the ground state's band edges by PBEsol's or r²SCAN's harmonic phonons, corrected for long polar waves. Thermal expansion comes from a learned potential, which relaxes the crystal itself, and its effect from the ground state's method. Anharmonicity, spin–orbit coupling and excitons are omitted. PBE's zero-point shifts mostly lie within 25% of measured ones (Miglio and others, 2020), and slopes are usually too gentle. A run that names no functional takes r²SCAN where the tool allows that for the crystal, and otherwise PBEsol. In our tests on 15 crystals, r²SCAN's zero-point shifts were 40% over measured ones at the median. PBEsol's shifts are ABINIT's or Quantum ESPRESSO 7.5's, with our own pseudopotentials. r²SCAN's are VASP's, from displaced supercells. Our scripts join the sums and work out α, the expansion, supercells' force constants and, outside ABINIT, the longest waves."}, "structure": {"cell": {"a": 5.855, "b": 11.526, "c": 5.608, "beta": 90.65}, "sites": [["Na", "4e", -0.0013, 0.1248, 0.2631], ["As", "4e", 0.4423, 0.1444, 0.7499], ["S", "4e", 0.0725, 0.1258, 0.7644], ["S", "4e", 0.4942, 0.6606, 0.1605]], "relaxed_in": "r²SCAN", "starting_structure": "a measured one from the Crystallography Open Database"}, "values": {"zero-point_shift_of_the_gap_with_r²SCAN's_phonons_in_meV": null, "shift_of_the_gap_at_300_K_from_the_static_crystal's_with_r²SCAN's_phonons_in_meV": null, "change_of_the_gap_with_temperature_near_300_K_with_r²SCAN's_phonons_in_meV/K": null, "change_of_the_gap_with_temperature_near_300_K_at_a_fixed_lattice_with_r²SCAN's_phonons_in_meV/K": null, "zero-point_shift_of_the_gap_at_a_fixed_lattice_with_r²SCAN's_phonons_in_meV": null, "shift_of_the_gap_at_300_K_at_a_fixed_lattice_with_r²SCAN's_phonons_in_meV": null, "band_gap_at_300_K_with_r²SCAN's_phonons_in_eV": null, "Fröhlich_coupling_α_of_the_more_strongly_coupled_carrier_with_r²SCAN's_phonons": null}, "notes_on_the_results": {"notes": ["The gap with temperature, by the non-adiabatic theory of Allen, Heine and Cardona in VASP, with r²SCAN's electrons and harmonic phonons in the ground state's own cell: not settled. In r²SCAN a phonon branch is imaginary or nearly so between the wave vectors that were calculated. Either the crystal is close to a distortion or the interpolation fails, and harmonic averages can't be trusted. The phonons were calculated in one supercell, of 64 atoms and with one wave vector for its electrons, and interpolated to a mesh of 12×8×14, with a correction for longer polar waves. Halving that mesh moves the shifts at 0 and 300 K by 13 and 245 meV, and the slope by 0.88 meV/K, which is too much to trust them. What was calculated follows, but may be far off, and counts as no value. Between the ground state's band edges this calculation has a gap of 1.53 eV.", "At a fixed lattice, zero-point motion moves the valence edge (at the zone-boundary point k = (0.5, 0, 0)) by +154 meV and the conduction edge (at the zone-boundary point k = (0.5, 0, 0)) by −99, and so the gap by −253. At 300 K these are +719, −452 and −1171 meV.", "For comparison, the long-range field of polar phonons alone would bind a hole by 63 meV (α = 2, with ⟨√m⟩² = 1.7 electron masses), and an electron by 42 meV (α = 1.3, with ⟨√m⟩² = 0.76 electron masses). That is Fröhlich's αħω, with ε∞ = 5.3, ε₀ = 8.4 and a mean polar phonon of 32 meV. The Born charges and ε∞ are by perturbation theory in our DFT code, with r²SCAN.", "The phonons' mean energy is 23 meV. The atoms' root mean square displacements along one axis at 0 and 300 K are, in pm: Na 7.6 and 17.0; S 6.1 and 15.8; As 5.0 and 15.4.", "The thermal expansion is by the quasi-harmonic approximation to first order, in the learned potential PET-OMAD, on a structure that the potential relaxed and DFT didn't. Put on the ground state's own cell, it changes the volume by +0.99% at 0 K and +3.19% at 300 K, by which temperature it has changed a by +2.58%, b by +0.15% and c by +0.68%. In r²SCAN that moves the gap by +76 and +324 meV, with a slope of +0.904 meV/K near 300 K. A second learned potential, PET-MAD, gives its own expansion, likewise of a structure that it relaxed, by which the gap in r²SCAN moves by +19 and +34 meV, with a slope of +0.094 meV/K. The two potentials differ too much for either to be trusted.", "At a fixed lattice, the gap changes by −3.564 meV/K near 300 K. With the expansion's +76 and +324 meV, its shifts at 0 and 300 K would be −177 and −847 meV, with a slope of −2.660 meV/K, but those totals count as no value. None of these shifts is settled.", "The phonons were calculated in one supercell, of 64 atoms and with one wave vector for its electrons, and interpolated to a mesh of 12×8×14, with a correction for longer polar waves. Halving that mesh moves the shifts at 0 and 300 K by 13 and 245 meV, and the slope by 0.88 meV/K, which is too much to trust them. Another valley lies close to the valence edge, and may shift differently. The sum's broadening, of 20 meV, makes the polar phonons' part of the slope a tenth or two too steep. Some phonons come out imaginary or next to zero from the interpolation, and the imaginary ones are left out.", "A second run, in a wider supercell, could outlast the 20 hours that a run is given here."]}, "run_times": {"this_calculation": ["Our DFT code, r²SCAN single point (16 atoms, 48 k-points): 15 s on 4 vCPUs (Intel Xeon).", "Our DFT code, r²SCAN single point, 7 runs (16 atoms, 100 k-points): 9 to 12 s each on 16 vCPUs (Intel Xeon), summing to 79 s.", "Our DFT code, r²SCAN DFPT permittivity and Born charges with their ground state (16 atoms, 48 k-points, further k-points of its own for the field's response): 90 s on 16 vCPUs (Intel Xeon).", "The learned potential PET-OMAD, relaxation, and quasi-harmonic phonons in supercells (16-atom unit cell): 92 s on 16 vCPUs (Intel Xeon).", "Our DFT code, r²SCAN single point with band energies, 7 runs (16 atoms, 24 k-points): from 10 s to 10 s (both of those: bands at 35 k-points) on 16 vCPUs (Intel Xeon), summing to 70 s.", "Our DFT code, r²SCAN single point with band energies, 3 runs (16 atoms, 24 k-points, bands at 10 k-points): 21 to 22 s each on 4 vCPUs (Intel Xeon), summing to 64 s.", "The learned potential PET-MAD, relaxation, and quasi-harmonic phonons in supercells (16-atom unit cell): 1.7 min on 16 vCPUs (Intel Xeon)."]}}